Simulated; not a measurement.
{"formula": "U6Co", "space_group": "I4/mcm", "property": "Bader charges", "method": {"name": "r²SCAN, with Bader's analysis of the density", "program": "our DFT code", "known_error": "In our tests on over 100 crystals, our DFT code's and VASP's mean charges of an element differed by 0.01 e in the median, and by about 0.3 e at most, in perchlorates, where our DFT code's match a calculation with all the electrons."}, "notes": ["Sites are numbered by element in the order of the structure's list, and are given only where an element's atoms differ by 0.05 e or more.", "A range is over the atoms of one site, which the magnetic order or its distortion makes unlike.", "A Bader charge is not an oxidation state: in a salt it's usually smaller, and in an alloy it also counts how the atoms share the space.", "Our own script averages the atoms' charges, and gives any maximum of the density on a bond between two like atoms of a non-metal or metalloid to those atoms.", "Electrons between the atoms, as in an electride, count as an atom's unless the density has a maximum there.", "The values leave out spin–orbit coupling.", "The remaining notes are on the crystal's structure and ground state.", "r²SCAN puts the magnetic metals Cr, Fe and Co too low in energy beside many of their compounds, so one that has been made can seem unstable, most of all where that element is among its competing phases.", "A partly filled 5f shell has several states in r²SCAN, and a calculation can end in one that is up to 0.1 eV per atom above the lowest, with another gap and another ranking of the magnetic orders. In our tests, r²SCAN's volumes for metals with moments on uranium ran from 4% too small to 7% too large.", "DFT can miss strong correlation in the 5f bands of uranium, so the real states at the Fermi level may be quite different.", "r²SCAN can give a metal moments that are too large, or that the real one lacks, and can choose the wrong order."], "caution": "The crystal's structure or ground state is in some doubt; see the notes after the results.", "values": {"mean_charges_e": {"U": 0.15, "Co": -0.9}, "charges_of_unlike_sites_e": {"U1": 0.07, "U2": {"from": 0.16, "to": 0.22}}, "mean_basin_volumes_Å3": {"U": 20.2, "Co": 13.5}}, "structure": {"cell": {"a": 10.193, "c": 5.189}, "sites": [["U", "8h", 0.0915, 0.5915, 0], ["U", "16k", 0.1072, 0.2151, 0], ["Co", "4a", 0, 0, 0.25]], "relaxed_in": "r²SCAN", "starting_structure": "a calculated one from the Materials Project"}, "ground_state": {"method": "r²SCAN", "program": "our DFT code", "energy_above_hull_meV_per_atom": 40, "magnetic_order": "ferrimagnetic", "kind_of_order_is_decided_in_this_method": false}, "notes_on_the_results": {"notes": ["The remaining notes are on the crystal's structure and ground state.", "The ground state's moments on uranium are the spins alone, without the orbital moments that spin–orbit coupling brings. The real moments on uranium, and their order, may be quite different, and in many such metals they vanish.", "The magnetic order is undecided, since the lowest states are too close to rank with confidence.", "In its magnetic order, a distortion strains the crystal by up to 1.5% and shifts atoms by up to 0.03 Å, which is averaged out in the structure that is given."]}, "run_times": {"this_property": ["Our DFT code, r²SCAN single point with Bader charges (14 atoms, 320 k-points, spin-polarised): 2.8 min on 16 vCPUs (AMD EPYC)."]}}